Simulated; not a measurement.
{"formula": "MoFe4Ir", "space_group": "F-43m", "property": "magnetic ground state among collinear orders", "method": {"name": "r²SCAN", "program": "dft", "known_error": "On metals of V to Ni other than oxides and halides in our tests, it told rightly whether a magnet has a net moment or is an antiferromagnet in 82 of 96, made strong magnets' net moments 14% too large on average, and gave moments to 13 of 22 that have no magnetic order. Its competing phases and elements may have used any of our builds. Put on one zero, their energies agreed within 0.13 meV per atom in nine of ten, but about one magnetic run in fifty ended in another state."}, "notes": ["The moments are spins alone, and a site's is that within a sphere whose radius is about 0.4 of its atom's shortest bond.", "The values with spin–orbit coupling rest on a further run, with no atom moved and the spins started along c. All the others leave it out.", "Moments that are too large can reverse the polarisation's sign, as they do in iron.", "r²SCAN puts the magnetic metals Cr, Fe and Co too low in energy beside many of their compounds, so one that has been made can seem unstable, most of all where that element is among its competing phases.", "In our tests r²SCAN made most magnetic metals' net moments too large, a few by over half. A weak moment can be several times too large, and even a large one may not be real."], "caution": "Some of these results are doubtful; see the notes after them.", "values": {"magnetic_order": "ferrimagnetic", "kind_of_order_is_decided_in_this_method": true, "net_moment_μB_per_formula_unit": 8.99, "magnetisation_T": 1.39, "site_moments_μB": {"Mo": -1.07, "Fe": 2.57, "Ir": 0.32}, "spin_polarisation_at_fermi_level_percent": -35, "with_spin_orbit": {"sizes_of_spin_moments_μB": {"Mo": 1.02, "Fe": 2.56, "Ir": 0.35}, "net_spin_moment_μB_per_formula_unit": 9.02}, "without_it_on_the_same_k_points": {"sizes_of_spin_moments_μB": {"Mo": 1.07, "Fe": 2.56, "Ir": 0.33}, "net_spin_moment_μB_per_formula_unit": 8.94}, "list_of_orders": [{"order": "the ground state's order (spins opposed in none of the Fe–Fe pairs at 2.37 Å and all of the Fe–Mo pairs at 2.78 Å)", "energy_meV_per_magnetic_atom": 0}, {"order": "spins opposed in 1/4 of the Fe–Fe pairs at 2.37 Å and 3/4 of the Fe–Mo pairs at 2.78 Å (0.6 μB on Mo)", "energy_meV_per_magnetic_atom": 133}, {"order": "spins opposed in 1/4 of the Fe–Fe pairs at 2.37 Å (0.1 μB on Mo)", "energy_meV_per_magnetic_atom": 174}]}, "structure": {"cell": {"a": 6.703}, "sites": [["Mo", "4a", 0, 0, 0], ["Fe", "16e", 0.6253, 0.6253, 0.6253], ["Ir", "4c", 0.25, 0.25, 0.25]], "relaxed_in": "r²SCAN", "starting_structure": "a calculated one from the Alexandria database"}, "ground_state": {"method": "r²SCAN", "program": "dft", "energy_above_hull_meV_per_atom": 147}, "notes_on_the_results": {"notes": ["By their coarse meshes of k-points, the list's energies can be several meV off.", "The polarisation is averaged over about 0.1 eV, and is negative since it favours the minority spin.", "This is the lowest state found from 13 collinear starts. The list's distances and energies, per Fe, are from rougher runs with fewer k-points, on the structure relaxed from parallel spins. Some spins of a parallel start turned over by themselves, so there is no relaxed parallel state to compare with. The list leaves out further states, from +193 up."]}}